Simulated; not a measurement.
{"formula": "CuAlO2", "space_group": "R-3m", "property": "the electronic and static permittivities, Born charges and optical vibrations at Γ", "method": {"name": "the dielectric response, starting from the crystal as relaxed in HSE06", "program": "our DFT code", "run_in": "HSE06", "as_run": ["Our DFT code calculated the response to a field and the vibrations at Γ by perturbation theory in HSE06, for the relaxed crystal."], "by_quantity": ["birefringence: HSE06, of the electrons alone, at long wavelengths; in size", "refractive index: HSE06, of the electrons alone, at long wavelengths"], "in_general": "Perturbation theory gives the electronic permittivity and, except in most magnets, the Born charges. Where it can't take the ground state's functional, another stands in. Harmonic vibrations give the ions' part. Against measurements, r²SCAN's electronic permittivity was typically 5% off (HSE06's 2%), at worst 31% high or 66% low, and the top frequency 3%. Across 120 crystals, r²SCAN's static permittivity was typically 4% off below 20, and 21% above. Our DFT code gives the electrons' response and force constants. A repeat uses VASP. Our own scripts take slopes where runs give only forces or Berry phases, impose symmetry and sum rules, find the modes, and apply Gonze and Lee's formulas."}, "notes": ["Our DFT code calculated the response to a field and the vibrations at Γ by perturbation theory in HSE06, for the relaxed crystal."], "structure": {"cell": {"a": 2.855, "c": 16.933}, "sites": [["Cu", "3a", 0, 0, 0], ["Al", "3b", 0, 0, 0.5], ["O", "6c", 0, 0, 0.1099]], "relaxed_in": "HSE06", "starting_structure": "a calculated one from the Materials Project"}, "values": {"electronic_permittivity": 4.56, "static_permittivity": 8.4, "refractive_index": 2.136, "birefringence": 0.26, "lowest_optical_vibration_at_Γ_in_cm⁻¹": 152, "highest_vibration_at_Γ_without_the_longitudinal_shift_in_cm⁻¹": 773, "highest_vibration_at_Γ_with_the_longitudinal_shift_in_cm⁻¹": 889}, "notes_on_the_results": {"notes": ["Electronic permittivity ε∞, with the ions held: 4.93 in the plane of a and b and 3.84 along c, with a mean of 4.56. Well below the gap and above the vibrations, the mean gives a refractive index of 2.136, and the birefringence is 0.260, with the lower index for a field along c.", "Born charges in e, as means over directions: Cu +1.03 (principal values +0.81, +0.81 and +1.47), Al +3.02, O −2.02.", "Static permittivity, with the ions free and the cell held: 9.51 in the plane of a and b and 6.13 along c, with a mean of 8.39. Of the 3.82 that the ions add to the mean, 2.83 comes from the vibration at 495 cm⁻¹ (kinetic energy 51% O and 49% Al) and 0.76 from that at 703 cm⁻¹ (62% O and 35% Al). The lowest vibration that adds 0.1 or more is at 152 cm⁻¹ (48% Cu, 29% Al and 23% O), and adds 0.23. The polar vibrations' mean frequency, weighted by what each adds and taken over inverse squares, is 407 cm⁻¹.", "Optical vibrations at Γ, without the longitudinal shift, in cm⁻¹: 152* (×2), 421 (×2), 462*, 495* (×2), 703*, 773. Those marked * are infrared-active. The lowest one's kinetic energy is 48% Cu, 29% Al and 23% O, and the highest one's 100% O. With the field that a long polar wave brings, the highest frequency in any direction is 889 cm⁻¹, and that vibration's kinetic energy is 63% O and 34% Al."]}, "run_times": {"this_calculation": ["Our DFT code, HSE06 DFPT Γ-point phonons with their ground state (4 atoms, 432 k-points): 91 s on 16 vCPUs (Intel Xeon).", "Our DFT code, HSE06 single point (4 atoms, 108 k-points): 7 s on 16 vCPUs (AMD EPYC).", "Our DFT code, HSE06 DFPT permittivity and Born charges with their ground state (4 atoms, 108 k-points, 1,176-point k-mesh for the field's response in a reduced basis, 5×5×5 k-mesh for the exact exchange in that response): 3.2 min on 16 vCPUs (AMD EPYC).", "Together these used 78 vCPU-minutes."]}}